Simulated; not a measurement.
{"material": "amorphous SiO₂/largely crystalline HfO₂ with an oxide layer of 75% Nb and 25% Ga", "family": "dipole layers between amorphous silica and largely crystalline hafnia", "design": {"dopant": "Ga", "codopant": "Nb", "share": 75}, "added_cations_1e14_per_cm2": {"Ga": 1.81, "Nb": 5.44}, "method": "Learned potentials made this structure. NEP89 quenched the two films, and PET-MAD relaxed them, and then, with every mass set to 25 u, melted the middle of the stack at 5000 K, held it at 3200 K for 4.5 ps, cooled it to 1400 K in 9 ps and then to 100 K, and relaxed it. r²SCAN at 500 eV (PAW, Γ point, dipole correction) then relaxed it for up to 12 steps, towards 0.12 eV/Å. Atoms tagged 0 stayed where the potentials put them, and those tagged 2 moved as one body. The undoped stacks' and crystalline oxides' values were calculated beforehand in the DFT code, with the same PAW files. A threshold shift is the vacuum step of a blank, which is the same stack with a layer of HfO₂, less this stack's.", "check_against_measurements": "This method missed its check: for six elements, differences between mean shifts were 0.32 V off, where 0.25 was allowed and predicting no change gives 0.44. That supports a large change's direction, and not its size. The other quantities are unchecked. No measured shift was compared for Ga. No measured shift was compared for Nb.", "limits": "There is no silicon channel, gate metal or fixed charge, and the layer was put at the interface by hand. The potentials have no explicit long-range electrostatics. PET-MAD's energies favour large dipoles more than r²SCAN's do, so it probably exaggerates differences between layers. The slab's free faces can set its gap. The melt's height is fixed by an assumed volume for each oxide, which the added thickness mostly repeats.", "note": "This is one small glass. Its step scatters from glass to glass by 0.6 to 1.2 V, depending on the layer, so only the mean of many is a prediction. A state's shares are as the DFT code divides it among the atoms, and another division would give other shares.", "zero_of_the_shifts": "The blank only adds HfO₂ to HfO₂, which should shift nothing, yet its vacuum step lies 0.26 ± 0.05 V from that of the stack with no layer, for an unknown cause. So the zero of these shifts is unsure by about that much, and those from the blank were mostly more negative than the measured ones. This layer's mean shift is negative from the blank and positive from the stack with no layer, so the calculation doesn't show which way it moves a threshold.", "threshold_shift_of_all_cells_V": {"mean": -0.053, "standard_error": 0.064, "cells": 125, "mean_from_the_stack_with_no_layer": 0.201}, "r2SCAN": {"vacuum_step_hafnia_less_silica_eV": -2.426, "slab_gap_eV": 2.745, "highest_filled_state_shares": {"O": 0.95, "Si": 0.02, "Hf": 0.01, "Ga": 0.0, "Nb": 0.01}, "lowest_empty_state_shares": {"O": 0.32, "Si": 0.0, "Hf": 0.07, "Ga": 0.0, "Nb": 0.62}, "threshold_shift_V": 0.498, "largest_force_left_eV_per_angstrom": 0.101, "dopants": {"Ga": {"effective_coordination_number": 4.54, "oxygen_bond_angstrom": 1.903, "share_of_its_oxygens_on_Si": 0.0, "share_of_its_oxygens_on_Hf": 0.5}, "Nb": {"effective_coordination_number": 4.71, "oxygen_bond_angstrom": 1.93, "share_of_its_oxygens_on_Si": 0.11, "share_of_its_oxygens_on_Hf": 0.74}}, "Si_O_Si_bridges": 44, "oxygens_on_one_Si": 8, "O_O_bonds": 0}, "structure_from_the_learned_potentials": {"cell_angstrom": [10.5, 10.5, 29.0], "elements": "O O O O Si O O Si Si Si O O Si O O O O Si Si O O O O O Si Si O Si O O O O O Si Si Si O Si Si Si Si O O O O O O Si O O O O O O O O O O Si Si Si O O Si O O Si O O O Si O O O O O Hf O O Hf O O O O Hf O O O O O O O Hf O Hf O Hf O O Hf O O Hf Hf Hf Hf O Hf Hf O O Hf O O Hf O O O O O O Hf Hf O Hf O O O O O Hf Hf Hf O O Hf O Hf O O Hf O O O O O Ga O O O Nb O O O O Nb Nb O Nb O O O O O O Nb Nb Ga O O", "tags": "10110100000110001001000101100101011111111000110110010101111011101001000121111222212212211111221112221112111221121212212121112112121222221221122211111111111111111111111111", "positions_angstrom": [[2.011, 6.257, 10.362], [8.428, 9.501, 7.194], [1.054, 2.624, 9.461], [1.416, 5.684, 12.924], [6.46, 1.243, 5.718], [8.273, 6.715, 11.086], [7.334, 5.438, 5.435], [0.918, 10.482, 6.232], [5.293, 10.36, 7.962], [8.407, 6.592, 5.893], [3.147, 2.494, 5.801], [9.434, 4.989, 12.534], [7.345, 8.048, 11.019], [2.041, 4.934, 5.771], [6.105, 4.55, 7.684], [6.341, 0.931, 7.31], [4.892, 10.221, 9.544], [0.314, 2.493, 8.045], [7.405, 8.448, 7.89], [3.298, 1.688, 10.042], [0.814, 1.424, 6.954], [8.409, 8.034, 5.063], [5.873, 8.886, 7.501], [4.861, 5.32, 9.861], [0.693, 5.272, 6.639], [3.503, 0.103, 10.308], [6.718, 2.162, 12.0], [3.574, 0.929, 5.846], [9.287, 2.164, 8.438], [5.545, 2.917, 9.593], [3.861, 0.274, 7.322], [3.566, 10.45, 11.938], [2.281, 0.068, 5.334], [0.762, 9.407, 9.052], [2.418, 5.452, 11.701], [10.404, 5.915, 13.507], [5.884, 7.352, 11.306], [0.724, 6.423, 9.418], [9.079, 1.158, 9.705], [8.875, 5.225, 11.008], [2.345, 0.511, 12.908], [7.872, 6.982, 7.385], [10.147, 10.115, 5.283], [5.003, 0.852, 5.048], [7.708, 9.348, 11.925], [0.251, 7.96, 9.535], [0.218, 3.897, 7.303], [6.91, 2.666, 10.436], [1.518, 1.523, 11.925], [9.927, 5.966, 5.868], [1.153, 6.205, 7.866], [2.18, 9.807, 9.748], [7.592, 0.254, 5.057], [1.607, 9.758, 13.535], [3.555, 4.084, 7.811], [7.451, 1.261, 9.768], [3.849, 5.993, 12.176], [7.939, 3.973, 10.466], [2.051, 2.461, 10.715], [6.264, 4.364, 6.053], [5.248, 5.852, 11.377], [10.031, 10.386, 9.413], [10.095, 5.366, 9.922], [4.898, 4.13, 8.725], [9.394, 1.486, 11.266], [6.743, 2.852, 5.603], [3.355, 4.049, 6.186], [2.484, 3.88, 11.308], [0.94, 9.397, 7.436], [4.732, 4.597, 5.497], [8.635, 9.6, 5.585], [7.478, 8.559, 9.478], [4.496, 9.505, 22.137], [5.75, 6.432, 18.131], [0.478, 0.408, 19.799], [0.356, 5.864, 17.84], [6.686, 5.142, 16.809], [7.265, 0.759, 23.896], [1.967, 9.504, 21.931], [0.725, 2.506, 23.519], [7.264, 7.762, 23.908], [4.456, 3.831, 14.058], [7.264, 4.254, 23.903], [4.821, 4.26, 23.945], [9.617, 4.075, 18.147], [4.821, 7.754, 23.948], [4.5, 2.508, 22.132], [7.971, 8.82, 18.081], [5.433, 9.753, 18.768], [3.308, 4.589, 20.194], [9.952, 2.951, 16.503], [0.691, 4.266, 19.68], [5.97, 2.506, 23.525], [9.743, 9.505, 22.14], [0.224, 9.001, 14.725], [5.507, 1.87, 14.751], [1.115, 2.264, 19.957], [4.823, 0.758, 23.948], [7.216, 6.014, 21.948], [5.968, 9.505, 23.529], [7.026, 4.391, 15.005], [8.382, 4.402, 20.33], [8.343, 0.65, 12.681], [0.72, 6.006, 23.521], [7.439, 2.632, 19.738], [7.077, 9.395, 19.846], [9.582, 2.43, 19.217], [3.382, 7.756, 22.416], [5.964, 6.007, 23.529], [8.337, 5.945, 18.193], [8.428, 7.697, 20.225], [8.629, 7.758, 22.43], [7.158, 6.895, 15.83], [7.214, 9.507, 21.944], [4.372, 7.869, 18.715], [4.499, 6.008, 22.129], [10.077, 4.26, 23.95], [2.7, 2.529, 18.694], [2.018, 7.759, 23.895], [5.405, 1.981, 19.209], [9.745, 6.01, 22.136], [1.815, 5.974, 19.633], [1.565, 5.918, 16.171], [3.13, 0.599, 20.301], [3.385, 4.257, 22.413], [10.42, 0.046, 16.268], [3.002, 9.447, 18.261], [1.971, 2.508, 21.931], [2.927, 6.401, 18.012], [2.018, 4.253, 23.888], [1.789, 9.501, 19.856], [3.387, 0.756, 22.414], [8.633, 4.258, 22.428], [10.078, 0.758, 23.948], [9.747, 2.51, 22.136], [0.723, 9.504, 23.521], [3.089, 7.699, 20.29], [8.635, 0.757, 22.425], [2.018, 0.754, 23.885], [7.704, 0.844, 16.661], [6.953, 6.044, 19.884], [1.969, 6.012, 21.935], [10.076, 7.754, 23.952], [7.22, 2.512, 21.942], [2.783, 1.505, 14.183], [4.905, 4.074, 17.154], [5.934, 0.766, 16.14], [5.848, 9.43, 15.968], [0.568, 7.81, 19.461], [7.595, 3.611, 17.855], [7.539, 8.662, 16.073], [8.433, 9.357, 14.659], [7.928, 2.059, 14.157], [1.619, 7.715, 15.521], [0.027, 5.377, 15.04], [3.654, 2.706, 15.309], [9.516, 7.515, 18.329], [4.281, 1.33, 16.849], [6.343, 3.36, 13.642], [10.074, 7.491, 13.552], [6.133, 4.765, 12.259], [9.926, 0.655, 13.91], [2.505, 4.057, 15.894], [5.886, 4.295, 19.901], [9.707, 8.005, 16.602], [9.294, 1.362, 15.675], [4.362, 3.556, 18.877], [4.062, 0.579, 18.6], [7.889, 0.7, 20.258], [5.804, 7.727, 20.239]]}, "structure_after_r2SCAN": {"cell_angstrom": [10.5, 10.5, 29.0], "elements": "O O O O Si O O Si Si Si O O Si O O O O Si Si O O O O O Si Si O Si O O O O O Si Si Si O Si Si Si Si O O O O O O Si O O O O O O O O O O Si Si Si O O Si O O Si O O O Si O O O O O Hf O O Hf O O O O Hf O O O O O O O Hf O Hf O Hf O O Hf O O Hf Hf Hf Hf O Hf Hf O O Hf O O Hf O O O O O O Hf Hf O Hf O O O O O Hf Hf Hf O O Hf O Hf O O Hf O O O O O Ga O O O Nb O O O O Nb Nb O Nb O O O O O O Nb Nb Ga O O", "tags": "10110100000110001001000101100101011111111000110110010101111011101001000121111222212212211111221112221112111221121212212121112112121222221221122211111111111111111111111111", "positions_angstrom": [[1.752, 6.034, 10.463], [8.428, 9.501, 7.194], [1.068, 2.612, 9.452], [1.271, 5.528, 13.067], [6.46, 1.243, 5.718], [8.054, 6.532, 11.029], [7.334, 5.438, 5.435], [0.918, 10.482, 6.232], [5.293, 10.36, 7.962], [8.407, 6.592, 5.893], [3.147, 2.494, 5.801], [9.384, 4.764, 12.264], [7.194, 7.901, 10.975], [2.041, 4.934, 5.771], [6.105, 4.55, 7.684], [6.341, 0.931, 7.31], [4.894, 10.202, 9.55], [0.314, 2.493, 8.045], [7.405, 8.448, 7.89], [3.284, 1.616, 10.138], [0.814, 1.424, 6.954], [8.409, 8.034, 5.063], [5.873, 8.886, 7.501], [4.776, 5.254, 9.885], [0.693, 5.272, 6.639], [3.488, 0.017, 10.31], [6.53, 2.014, 11.84], [3.574, 0.929, 5.846], [9.287, 2.164, 8.438], [5.464, 2.809, 9.468], [3.861, 0.274, 7.322], [3.477, 10.267, 11.934], [2.281, 0.068, 5.334], [0.756, 9.362, 9.04], [2.246, 5.288, 11.8], [10.149, 5.704, 13.36], [5.721, 7.265, 11.328], [0.61, 6.363, 9.384], [9.067, 1.12, 9.659], [8.729, 5.095, 10.806], [2.144, 0.236, 12.796], [7.872, 6.982, 7.385], [10.147, 10.115, 5.283], [5.003, 0.852, 5.048], [7.569, 9.181, 11.889], [0.228, 7.924, 9.541], [0.218, 3.897, 7.303], [6.815, 2.525, 10.295], [1.352, 1.254, 11.791], [9.927, 5.966, 5.868], [1.153, 6.205, 7.866], [2.19, 9.725, 9.71], [7.592, 0.254, 5.057], [1.374, 9.468, 13.36], [3.555, 4.084, 7.811], [7.426, 1.12, 9.684], [3.68, 5.899, 12.183], [7.787, 3.846, 10.317], [1.973, 2.329, 10.747], [6.264, 4.364, 6.053], [5.092, 5.761, 11.408], [10.045, 10.363, 9.428], [9.869, 5.352, 9.672], [4.898, 4.13, 8.725], [9.284, 1.494, 11.223], [6.743, 2.852, 5.603], [3.355, 4.049, 6.186], [2.342, 3.7, 11.49], [0.94, 9.397, 7.436], [4.732, 4.597, 5.497], [8.635, 9.6, 5.585], [7.428, 8.478, 9.48], [3.881, 9.071, 21.839], [5.204, 6.026, 17.845], [-0.102, -0.031, 19.514], [-0.156, 5.449, 17.625], [6.199, 4.78, 16.516], [6.65, 0.324, 23.599], [1.352, 9.069, 21.633], [0.11, 2.071, 23.221], [6.65, 7.327, 23.61], [4.193, 3.651, 13.947], [6.65, 3.82, 23.605], [4.207, 3.825, 23.647], [9.081, 3.68, 17.912], [4.207, 7.319, 23.65], [3.886, 2.073, 21.834], [7.436, 8.384, 17.81], [4.887, 9.331, 18.468], [2.737, 4.132, 19.913], [9.514, 2.557, 16.321], [0.137, 3.819, 19.436], [5.355, 2.072, 23.228], [9.129, 9.07, 21.842], [-0.066, 8.756, 14.533], [5.163, 1.623, 14.555], [0.568, 1.816, 19.641], [4.208, 0.324, 23.65], [6.601, 5.58, 21.65], [5.354, 9.071, 23.231], [6.872, 4.05, 14.814], [7.804, 3.986, 20.038], [8.162, 0.506, 12.487], [0.105, 5.572, 23.224], [6.884, 2.197, 19.425], [6.516, 8.966, 19.547], [9.012, 2.008, 18.955], [2.767, 7.321, 22.119], [5.35, 5.572, 23.231], [7.797, 5.533, 17.896], [7.843, 7.261, 19.953], [8.014, 7.323, 22.132], [6.671, 6.57, 15.586], [6.6, 9.073, 21.646], [3.823, 7.444, 18.445], [3.884, 5.573, 21.831], [9.462, 3.825, 23.652], [2.158, 2.121, 18.369], [1.403, 7.324, 23.597], [4.839, 1.562, 18.968], [9.13, 5.575, 21.838], [1.248, 5.536, 19.368], [1.119, 5.612, 15.948], [2.534, 0.203, 19.993], [2.77, 3.822, 22.116], [10.066, -0.321, 16.162], [2.451, 9.027, 17.975], [1.357, 2.074, 21.633], [2.408, 5.95, 17.775], [1.404, 3.818, 23.59], [1.214, 9.074, 19.548], [2.772, 0.322, 22.116], [8.018, 3.824, 22.13], [9.463, 0.323, 23.65], [9.133, 2.075, 21.838], [0.109, 9.069, 23.223], [2.518, 7.279, 20.006], [8.02, 0.323, 22.128], [1.403, 0.319, 23.587], [7.247, 0.429, 16.509], [6.387, 5.617, 19.587], [1.354, 5.578, 21.637], [9.461, 7.32, 23.654], [6.606, 2.077, 21.644], [2.488, 1.248, 14.065], [4.428, 3.649, 16.852], [5.506, 0.426, 15.875], [5.392, 9.113, 15.587], [0.008, 7.384, 19.239], [7.051, 3.217, 17.592], [7.061, 8.345, 15.808], [8.121, 9.103, 14.558], [7.601, 1.69, 14.049], [1.237, 7.45, 15.42], [-0.469, 5.135, 14.876], [3.321, 2.495, 15.153], [8.992, 7.09, 18.058], [3.849, 0.964, 16.602], [6.049, 3.09, 13.494], [9.792, 7.274, 13.348], [5.941, 4.614, 12.231], [9.667, 0.34, 13.793], [2.068, 3.778, 15.637], [5.311, 3.878, 19.62], [9.28, 7.627, 16.395], [8.882, 0.941, 15.548], [3.814, 3.137, 18.588], [3.521, 0.155, 18.289], [7.312, 0.262, 19.973], [5.227, 7.305, 19.96]]}, "run_times": ["melt and quench of 2 cells with the learned potential PET-MAD, 64 runs (170 atoms): 2,083 to 6,668 s each on 4 vCPUs (AMD EPYC, Intel Xeon).", "r²SCAN relaxation, 128 runs (170 atoms): 102 to 1,479 s each on 16 vCPUs (AMD EPYC, Intel Xeon).", "HSE06 single point, 4 runs (170 atoms): 487 to 857 s each on 16 vCPUs (AMD EPYC, Intel Xeon)."]}